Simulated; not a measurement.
{"material": "amorphous Si₃₄Ge₈Se₅₈", "family": "selector and phase-change alloys", "design": {"base": "Se", "second": "Si", "second_percent": 34, "third": "Ge", "third_percent": 8, "fourth": null, "fourth_percent": 0}, "nominal_atomic_percent": {"Ge": 8.0, "Se": 58.0, "Si": 34.0}, "method": "One cell of this glass, which learned potentials quenched from the melt and DFT then relaxed. One cell's values scatter about the glass's. The melts were cooled under a load, which was chosen to bring six trial glasses near their measured densities. So fast a quench leaves more disorder than a real glass has, and the composition may really crystallise or unmix. VASP then calculated the cells in r²SCAN+rVV10 at one k-point, without spin. A cell counts as relaxed if no force is over 0.15 eV/Å. A learned potential proposes how the ions follow a strain or a field, and directions in which it slides are pinned. That can leave one cell's modulus a fifth too high. The moduli are Voigt's averages, an upper bound. Neighbours are counted within 0.4 Å of the sum of their covalent radii but not across four-membered rings, and their means are over the atoms. The mean bond length averages each kind of bond's median. The formation energy is from the elements' crystals and molecules, whose runs had their own cutoff and k-meshes, with no correction. The electrons' responses are plain r²SCAN's. The spectrum is of independent electrons on a finer mesh, with the empty bands raised by HSE06's shift. Tauc's line is fitted where α is 100,000 to 400,000 per cm. The index is at 1550 nm, from that spectrum alone. The index leaves out the defects' absorption, below the Tauc gap or under 0.25 eV in r²SCAN. A nearly gapless cell's index can be a fifth from the others'.", "check_against_measurements": {"summary": "Against measurements on chalcogenide films and glasses, this method's mean error, and its root-mean-square error in a change, were: density 3% low and 4% (32 cases, and 1 with no value); Young's modulus 14% low and 20% (32 cases); index 7% high and 11% (18 cases); dielectric constant κ 4% high and 24% (8 cases, and 2 with no value); Tauc gap 22% low and 29% (27 cases). Over amorphous materials of all sorts, they were 1% high and 2% for 50 bond lengths, and 1% high and 13% for 53 coordination numbers. Between like materials the Tauc gap did no better than predicting no change. There were too few cases to judge dielectric constant κ. No formation energy or thermal conductivity was compared.", "properties": {"density": {"bar": "met", "least_change_taken_as_resolved": "10%"}, "Young's modulus": {"bar": "missed, with an error in a change of 20%, against a bar of 13% and 44% for predicting no change", "least_change_taken_as_resolved": "22%"}, "refractive index": {"bar": "missed, with an error in a change of 11%, against a bar of 3.5% and 22% for predicting no change", "least_change_taken_as_resolved": "13%"}, "mean bond length": {"bar": "missed, with an error in a change of 2.7% among films, against a bar of 2% and 22% for predicting no change", "least_change_taken_as_resolved": "4%"}, "mean coordination number": {"bar": "missed, with an error in a change of 13% (15% among films), against a bar of 10% and 69% for predicting no change", "least_change_taken_as_resolved": "17%"}}, "failed": {"Tauc gap, between like materials": "an error in a change of 29%, against a bar of 9% and 24% for predicting no change"}}, "atoms_in_the_cell": {"Ge": 8, "Se": 58, "Si": 34}, "density_g_per_cm3": 3.574, "youngs_modulus_gpa": 22.212, "mean_coordination": 2.78, "mean_bond_length_angstrom": 2.336, "formation_energy_ev_per_atom": -0.302, "bulk_modulus_gpa": 14.723, "shear_modulus_gpa": 8.895, "failures": [], "structure_from_the_learned_potential": {"cubic_cell_side_angstrom": 14.127, "positions_angstrom": {"Ge": [[10.255, 4.993, 5.588], [5.615, 13.638, 1.785], [7.435, 4.098, 12.213], [12.011, 12.616, 7.28], [1.523, 8.281, 8.152], [6.08, 3.708, 3.445], [4.436, 10.815, 8.601], [13.539, 3.441, 6.937]], "Se": [[1.896, 7.568, 5.901], [8.975, 5.784, 3.765], [6.247, 10.99, 10.254], [4.047, 2.891, 1.964], [8.748, 9.403, 5.938], [0.902, 10.52, 8.256], [2.44, 4.11, 4.863], [1.087, 1.516, 0.425], [0.281, 6.526, 11.211], [4.58, 2.279, 7.386], [1.42, 4.718, 8.429], [6.182, 3.786, 10.127], [8.09, 13.532, 1.338], [3.142, 3.642, 12.389], [12.878, 7.309, 0.34], [12.063, 6.538, 5.766], [12.221, 10.869, 5.492], [5.993, 12.815, 6.696], [7.698, 2.963, 1.668], [11.081, 0.672, 2.381], [4.906, 5.64, 7.152], [9.93, 10.329, 2.705], [5.405, 9.373, 6.811], [12.316, 11.291, 10.886], [4.99, 7.853, 2.451], [4.643, 12.685, 13.72], [13.136, 4.068, 12.797], [6.127, 2.016, 13.166], [3.576, 0.523, 4.337], [8.322, 8.262, 13.55], [10.087, 5.527, 0.398], [5.879, 5.578, 14.098], [3.43, 8.25, 9.611], [6.855, 7.227, 9.669], [8.974, 4.967, 7.58], [4.341, 8.834, 12.839], [6.867, 1.483, 4.377], [8.126, 1.166, 7.828], [14.046, 0.17, 5.037], [12.06, 2.975, 8.928], [0.523, 1.85, 10.872], [10.106, 5.448, 11.062], [9.95, 2.08, 12.966], [0.915, 8.99, 2.72], [1.576, 12.646, 2.0], [9.249, 13.116, 4.961], [1.508, 13.648, 8.154], [4.292, 0.475, 10.384], [9.645, 12.052, 8.499], [13.284, 3.836, 2.523], [2.185, 6.339, 0.364], [6.125, 11.356, 3.344], [12.426, 13.601, 13.208], [2.414, 11.231, 5.073], [1.529, 12.811, 11.858], [8.924, 11.594, 12.578], [10.94, 2.717, 5.28], [0.773, 9.689, 12.976]], "Si": [[11.399, 8.807, 8.791], [4.641, 10.09, 2.084], [11.463, 9.167, 11.126], [9.181, 9.447, 11.78], [0.841, 1.336, 6.837], [10.863, 4.873, 8.918], [2.44, 10.703, 2.847], [10.077, 10.971, 4.896], [10.866, 4.155, 12.865], [8.241, 13.173, 7.009], [4.277, 7.253, 0.353], [2.687, 5.563, 6.593], [0.83, 8.208, 0.583], [11.606, 1.237, 0.245], [2.873, 2.037, 5.879], [0.317, 0.416, 12.679], [13.322, 2.766, 0.516], [7.744, 9.339, 9.852], [11.265, 2.859, 3.028], [4.784, 2.469, 11.326], [8.046, 11.378, 1.954], [4.666, 3.597, 14.109], [6.244, 1.014, 6.483], [5.28, 10.571, 14.024], [1.999, 0.252, 10.26], [13.251, 8.187, 12.38], [5.142, 7.659, 8.197], [7.61, 10.395, 14.022], [1.769, 13.259, 4.197], [12.07, 6.689, 8.05], [9.304, 9.749, 8.122], [12.77, 10.725, 8.676], [0.102, 6.588, 8.959], [9.49, 4.183, 2.185]]}}, "structure_relaxed_by_dft": {"cubic_cell_side_angstrom": 14.165, "positions_angstrom": {"Ge": [[10.307, 4.943, 5.628], [5.675, 13.688, 1.771], [7.423, 4.171, 12.241], [11.997, 12.64, 7.347], [1.503, 8.316, 8.149], [6.051, 3.766, 3.426], [4.384, 10.77, 8.751], [13.573, 3.422, 6.932]], "Se": [[1.936, 7.604, 5.908], [9.004, 5.744, 3.813], [6.252, 10.948, 10.372], [3.999, 2.928, 1.945], [8.707, 9.473, 5.948], [0.864, 10.565, 8.223], [2.481, 4.151, 4.868], [1.097, 1.542, 0.37], [0.333, 6.533, 11.229], [4.544, 2.278, 7.451], [1.422, 4.748, 8.425], [6.212, 3.768, 10.151], [8.142, 13.527, 1.299], [3.161, 3.673, 12.399], [12.936, 7.307, 0.335], [12.162, 6.457, 5.801], [12.216, 10.847, 5.594], [6.023, 12.896, 6.744], [7.706, 2.944, 1.693], [11.121, 0.648, 2.346], [4.92, 5.671, 7.195], [9.95, 10.357, 2.731], [5.381, 9.427, 6.887], [12.353, 11.222, 10.97], [5.004, 7.916, 2.459], [4.625, 12.723, 13.794], [13.166, 4.08, 12.816], [6.168, 2.091, 13.212], [3.581, 0.562, 4.342], [8.29, 8.24, 13.543], [10.138, 5.514, 0.438], [5.89, 5.617, 0.007], [3.413, 8.273, 9.652], [6.858, 7.232, 9.724], [9.027, 4.946, 7.622], [4.286, 8.89, 12.912], [6.874, 1.597, 4.45], [8.178, 1.19, 7.857], [14.084, 0.162, 5.079], [12.114, 2.97, 8.933], [0.572, 1.882, 10.842], [10.172, 5.495, 11.091], [9.962, 2.094, 12.991], [0.938, 9.058, 2.677], [1.583, 12.72, 2.003], [9.303, 13.16, 4.995], [1.606, 13.678, 8.148], [4.328, 0.483, 10.425], [9.638, 12.077, 8.554], [13.332, 3.787, 2.54], [2.192, 6.365, 0.356], [6.133, 11.452, 3.316], [12.459, 13.674, 13.163], [2.46, 11.282, 5.05], [1.513, 12.86, 11.851], [9.02, 11.563, 12.631], [10.975, 2.657, 5.292], [0.706, 9.722, 12.964]], "Si": [[11.405, 8.836, 8.775], [4.656, 10.151, 2.061], [11.474, 9.1, 11.128], [9.218, 9.416, 11.801], [0.858, 1.324, 6.866], [10.931, 4.883, 8.949], [2.465, 10.767, 2.816], [10.088, 11.002, 4.919], [10.893, 4.177, 12.904], [8.268, 13.229, 7.039], [4.274, 7.291, 0.367], [2.708, 5.594, 6.609], [0.84, 8.244, 0.549], [11.633, 1.243, 0.211], [2.877, 2.069, 5.898], [0.319, 0.456, 12.651], [13.357, 2.768, 0.497], [7.762, 9.334, 9.893], [11.294, 2.827, 3.035], [4.809, 2.472, 11.372], [8.072, 11.379, 1.926], [4.659, 3.646, 14.147], [6.256, 1.056, 6.544], [5.309, 10.615, 14.049], [2.038, 0.26, 10.262], [13.271, 8.156, 12.379], [5.149, 7.684, 8.242], [7.637, 10.391, 14.041], [1.784, 13.32, 4.202], [12.11, 6.717, 8.078], [9.286, 9.766, 8.136], [12.772, 10.743, 8.722], [0.105, 6.612, 8.987], [9.511, 4.153, 2.212]]}}, "run_times": ["melt and quench on a learned NEP in LAMMPS, and an anneal on PET-MAD-S 1.6, 6 runs (100 atoms): 715 to 956 s each on 4 vCPUs (AMD EPYC, Intel Xeon).", "r²SCAN+rVV10 relaxation in VASP, 6 runs (100 atoms): 262 to 1,156 s each on 16 vCPUs (AMD EPYC, Intel Xeon).", "r²SCAN response to a field in VASP, 4 runs (100 atoms): 815 to 1,867 s each on 16 vCPUs (AMD EPYC, Intel Xeon).", "r²SCAN+rVV10 force constants in VASP, 4 runs (100 atoms): 416 to 834 s each on 16 vCPUs (AMD EPYC, Intel Xeon).", "r²SCAN+rVV10 elastic constants in VASP, 6 runs (100 atoms): 654 to 1,054 s each on 16 vCPUs (AMD EPYC, Intel Xeon).", "HSE06 levels in VASP, 4 runs (100 atoms): 134 to 225 s each on 16 vCPUs (AMD EPYC, Intel Xeon).", "r²SCAN optical spectrum in VASP, 4 runs (100 atoms): 336 to 413 s each on 16 vCPUs (Intel Xeon)."]}